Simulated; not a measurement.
{"material": "amorphous Nb₀.₇La₀.₃O₂.₂ on AlGaAs₂", "family": "amorphous insulators on silicon, germanium and other cubic channels", "design": {"channel": "AlGaAs2", "host": "Nb", "guest": "La", "share": 0.3, "nitrogen": 0}, "what": "one periodic stack of amorphous Nb₀.₇La₀.₃O₂.₂ and AlGaAs₂(001), with two interfaces", "formula": "Al24Ga24La12Nb28As40O100", "method": "A stack is periodic, with two abrupt interfaces on AlGaAs₂(001), and has no native oxide, interlayer, hydrogen or fixed charge. Both of the channel's faces end in Al and Ga. The insulator has just enough extra anions to take the electrons of the faces' cut bonds. The channel is an unstrained, ordered cell of eight atoms, and not a random alloy. The insulator was melted and quenched between the faces by the learned potential PET-MAD, with every mass set to 25 u, under restraints that keep the channel whole, its back bonds free of anions, the anions apart and the film unpolarised. Then r²SCAN relaxed it for up to about eight steps at one k-point, with the channel's inner planes held, and lined up the two sides by the potentials at their atoms. The insulator's edges are medians over 6 cells of the glass alone, which PET-MAD quenched and r²SCAN relaxed. They are from PBE0 with 1/ε∞ of exact exchange, in one snapshot of PET-MAD's zero-point and 300 K vibrations. The channel's edges are HSE06's at r²SCAN's lattice, with the valence edge raised as spin–orbit coupling raises r²SCAN's. The code is our DFT code, but for the channel's lattice and spin–orbit shift and the glass's ε∞, which are VASP's.", "check_against_measurements": {"summary": "This method failed its check, against internal photoemission from one group on 12 channels and photoemission from seven groups on silicon. Between channels, a change in the insulator's conduction edge over the channel's valence edge was 0.68 eV off (root mean square), where 0.5 was allowed and predicting no change gives 0.70. A change of insulator was 0.69 eV off for electrons, against 0.64, and 0.87 for holes, against 0.92. Without silica, both were about twice as far off as predicting no change. Against internal photoemission, the conduction edges of insulators other than silica lay 0.5 eV too low on silicon, on average, and 0.5 eV too high on germanium. Barriers for holes were 0.7 eV too high on average, and Al₂O₃'s and HfO₂'s on silicon 0.9 to 2.3 eV too high. Nine of the alloy channels weren't compared, SiGe among them. The channel's gap, which the barrier for electrons subtracts, is unchecked, as are the density, the permittivity and the bonds.", "properties": {}}, "caveats": ["The potential feels no long-range field, and it sets where the ions near the interface end up, and so the interface's dipole. Melting eight pairs again in r²SCAN moved their mean barriers by up to 0.7 eV, and the standard errors leave that out.", "A stack has a gap if r²SCAN gives it over 0.3 eV at its one k-point. The others are averaged in, and the mean is unsound if they are the majority.", "By our own rule, a cell is partly crystallised if its cations' strongest Bragg peak is over half a perfect crystal's. Glassy ones have 0.15 to 0.4 of it, and some lie between.", "The hybrid's gaps of these glasses can miss those of real films by about 2 eV either way. Silica's is 9.9 eV against a measured 8.9 (Afanas'ev and Stesmans, 2000)."], "this_stack": {"electron_barrier_ev": 0.055, "hole_barrier_ev": 3.611, "r2scan_gap_at_one_k_point_ev": 0.85}, "mean_of_all_stacks": {"electron_barrier_ev": 0.365, "hole_barrier_ev": 3.302, "percent_with_a_gap": 100.0}, "partly_crystallised": false, "strongest_bragg_peak_of_the_cations": 0.255, "mean_atom_of_the_channel_faces": {"bonds_to_insulator_anions": 2.0, "bonds_to_insulator_cations": 0.0, "bonds_along_the_face": 0.0, "share_with_under_four_bonds": 0.125}, "largest_force_left_ev_angstrom": 0.371, "quench_ps": 14.1, "structure_from_learned_potential": {"lattice_angstrom": [[11.347, 0.0, 0.0], [0.0, 11.347, 0.0], [0.0, 0.0, 34.414]], "sites_fractional": [["Al", 0.0425, 0.0609, 0.4138], ["Ga", 0.2518, 0.253, 0.4046], ["Al", 0.0095, 0.5286, 0.4185], ["Ga", 0.2124, 0.7115, 0.4033], ["Al", 0.5319, 0.0346, 0.4149], ["Ga", 0.7289, 0.2369, 0.4048], ["Al", 0.4666, 0.4349, 0.4186], ["Ga", 0.7679, 0.7436, 0.4144], ["As", 0.1138, 0.387, 0.3723], ["As", 0.3843, 0.1196, 0.3693], ["As", 0.1203, 0.884, 0.3741], ["As", 0.3833, 0.6129, 0.377], ["As", 0.613, 0.3765, 0.3672], ["As", 0.8831, 0.1291, 0.3703], ["As", 0.6311, 0.8749, 0.3768], ["As", 0.885, 0.6269, 0.3697], ["Al", 0.002, 0.2567, 0.3298], ["Ga", 0.254, 0.9988, 0.3306], ["Al", 0.0032, 0.7561, 0.3294], ["Ga", 0.2492, 0.4998, 0.3315], ["Al", 0.4978, 0.2471, 0.3277], ["Ga", 0.7533, 0.9977, 0.3319], ["Al", 0.502, 0.7494, 0.3335], ["Ga", 0.7489, 0.5009, 0.3302], ["As", 0.1246, 0.125, 0.2885], ["As", 0.3754, 0.375, 0.2885], ["As", 0.1246, 0.625, 0.2885], ["As", 0.3754, 0.875, 0.2885], ["As", 0.6246, 0.125, 0.2885], ["As", 0.8754, 0.375, 0.2885], ["As", 0.6246, 0.625, 0.2885], ["As", 0.8754, 0.875, 0.2885], ["Al", 0.0, 0.0, 0.2473], ["Ga", 0.25, 0.25, 0.2473], ["Al", 0.0, 0.5, 0.2473], ["Ga", 0.25, 0.75, 0.2473], ["Al", 0.5, 0.0, 0.2473], ["Ga", 0.75, 0.25, 0.2473], ["Al", 0.5, 0.5, 0.2473], ["Ga", 0.75, 0.75, 0.2473], ["As", 0.1246, 0.375, 0.2061], ["As", 0.3754, 0.125, 0.2061], ["As", 0.1246, 0.875, 0.2061], ["As", 0.3754, 0.625, 0.2061], ["As", 0.6246, 0.375, 0.2061], ["As", 0.8754, 0.125, 0.2061], ["As", 0.6246, 0.875, 0.2061], ["As", 0.8754, 0.625, 0.2061], ["Al", 0.0, 0.25, 0.1649], ["Ga", 0.25, 0.0, 0.1649], ["Al", 0.0, 0.75, 0.1649], ["Ga", 0.25, 0.5, 0.1649], ["Al", 0.5, 0.25, 0.1649], ["Ga", 0.75, 0.0, 0.1649], ["Al", 0.5, 0.75, 0.1649], ["Ga", 0.75, 0.5, 0.1649], ["As", 0.1246, 0.125, 0.1236], ["As", 0.3754, 0.375, 0.1236], ["As", 0.1246, 0.625, 0.1236], ["As", 0.3754, 0.875, 0.1236], ["As", 0.6246, 0.125, 0.1236], ["As", 0.8754, 0.375, 0.1236], ["As", 0.6246, 0.625, 0.1236], ["As", 0.8754, 0.875, 0.1236], ["Al", 0.0015, 0.9992, 0.0805], ["Ga", 0.242, 0.2602, 0.0815], ["Al", 0.0003, 0.4977, 0.082], ["Ga", 0.2454, 0.7592, 0.081], ["Al", 0.4951, 0.0012, 0.0816], ["Ga", 0.7539, 0.2476, 0.0833], ["Al", 0.4958, 0.5007, 0.0836], ["Ga", 0.7508, 0.7496, 0.0829], ["As", 0.1084, 0.3693, 0.0377], ["As", 0.3725, 0.1371, 0.0423], ["As", 0.1154, 0.8717, 0.0375], ["As", 0.3731, 0.6252, 0.0425], ["As", 0.6183, 0.3673, 0.046], ["As", 0.8791, 0.1321, 0.0381], ["As", 0.6125, 0.859, 0.04], ["As", 0.873, 0.6237, 0.0426], ["Al", 0.0172, 0.217, 0.982], ["Ga", 0.2355, 0.0224, 0.0042], ["Al", 0.9959, 0.6972, 0.989], ["Ga", 0.2301, 0.5144, 0.0034], ["Al", 0.5177, 0.2368, 0.0006], ["Ga", 0.7264, 0.0084, 0.0087], ["Al", 0.5243, 0.6976, 0.9974], ["Ga", 0.7362, 0.4967, 0.0071], ["O", 0.8785, 0.601, 0.556], ["Nb", 0.7035, 0.9835, 0.5649], ["Nb", 0.2538, 0.4985, 0.855], ["Nb", 0.7043, 0.1737, 0.7234], ["O", 0.4299, 0.7725, 0.7124], ["O", 0.6775, 0.1784, 0.869], ["O", 0.7743, 0.3968, 0.9007], ["O", 0.5521, 0.8701, 0.8755], ["Nb", 0.5873, 0.7212, 0.8404], ["Nb", 0.6508, 0.2314, 0.6068], ["O", 0.5464, 0.9607, 0.6018], ["O", 0.8378, 0.9859, 0.5309], ["O", 0.6374, 0.1308, 0.4285], ["O", 0.3843, 0.3402, 0.883], ["O", 0.1424, 0.6444, 0.9814], ["La", 0.5592, 0.433, 0.7867], ["O", 0.0887, 0.8552, 0.8447], ["O", 0.3856, 0.0592, 0.5345], ["O", 0.2067, 0.2573, 0.8044], ["O", 0.9268, 0.5119, 0.4614], ["O", 0.7462, 0.2708, 0.6555], ["O", 0.5593, 0.2763, 0.7208], ["O", 0.2004, 0.9091, 0.591], ["O", 0.4036, 0.8097, 0.5596], ["O", 0.4039, 1.0, 0.7497], ["O", 0.0215, 0.7569, 0.5933], ["Nb", 0.2225, 0.8088, 0.5456], ["O", 0.5922, 0.3758, 0.8527], ["O", 0.1474, 0.3715, 0.8709], ["La", 0.2544, 0.7717, 0.941], ["O", 0.158, 0.6014, 0.829], ["O", 0.1657, 0.1491, 0.8828], ["La", 0.2435, 0.2779, 0.9319], ["O", 0.0775, 0.4942, 0.7449], ["Nb", 0.1571, 0.2846, 0.6601], ["O", 0.7256, 0.1371, 0.7724], ["La", 0.9533, 0.687, 0.834], ["O", 0.3295, 0.9519, 0.9664], ["O", 0.3209, 0.3065, 0.6872], ["O", 0.4495, 0.2467, 0.8069], ["O", 0.9119, 0.2442, 0.8583], ["O", 0.2398, 0.6259, 0.7077], ["O", 0.5695, 0.6299, 0.7954], ["O", 0.0618, 0.8344, 0.5162], ["O", 0.6053, 0.1117, 0.9888], ["O", 0.8702, 0.9393, 0.885], ["Nb", 0.7405, 0.5346, 0.571], ["Nb", 0.0789, 0.5689, 0.6963], ["O", 0.9952, 0.3269, 0.7931], ["O", 0.309, 0.9019, 0.8874], ["O", 0.033, 0.3415, 0.9466], ["Nb", 0.9051, 0.1054, 0.6489], ["O", 0.7212, 0.8406, 0.5908], ["O", 0.4083, 0.5225, 0.6568], ["O", 0.9094, 0.9018, 0.7884], ["O", 0.5523, 0.0262, 0.8164], ["La", 0.4933, 0.4973, 0.9271], ["O", 0.7831, 0.0865, 0.6108], ["La", 0.3665, 0.0733, 0.6043], ["O", 0.9323, 0.1257, 0.9482], ["O", 0.4958, 0.7461, 0.6384], ["O", 0.0393, 0.7208, 0.6746], ["O", 0.9906, 0.2404, 0.6403], ["Nb", 0.4301, 0.9518, 0.8401], ["Nb", 0.4601, 0.3944, 0.6927], ["O", 0.5607, 0.4495, 0.458], ["O", 0.2494, 0.7405, 0.6393], ["Nb", 0.0899, 0.8237, 0.6314], ["La", 0.3039, 0.6691, 0.776], ["Nb", 0.9159, 0.4292, 0.7615], ["La", 0.5104, 0.9496, 0.9378], ["O", 0.8607, 0.7968, 0.4637], ["O", 0.7525, 0.9793, 0.9541], ["O", 0.4289, 0.7968, 0.8176], ["La", 0.7307, 0.2168, 0.9439], ["O", 0.4479, 0.0927, 0.8845], ["O", 0.4702, 0.9733, 0.4571], ["O", 0.9775, 0.0184, 0.458], ["O", 0.2802, 0.0057, 0.8223], ["O", 0.4225, 0.4779, 0.7351], ["La", 0.7577, 0.9886, 0.8282], ["O", 0.9455, 0.8245, 0.9645], ["O", 0.1528, 0.1501, 0.4276], ["O", 0.3495, 0.3509, 0.43], ["O", 0.1149, 0.6319, 0.4369], ["O", 0.1966, 0.6544, 0.5441], ["O", 0.0559, 0.0698, 0.8273], ["La", 0.2714, 0.1613, 0.7507], ["Nb", 0.4903, 0.2365, 0.8571], ["Nb", 0.9181, 0.959, 0.9346], ["O", 0.8445, 0.0993, 0.6985], ["O", 0.6153, 0.5821, 0.9816], ["O", 0.8858, 0.5694, 0.7845], ["Nb", 0.1664, 0.9811, 0.871], ["O", 0.3086, 0.5886, 0.8958], ["O", 0.7424, 0.7752, 0.8339], ["Nb", 0.4692, 0.9441, 0.7069], ["O", 0.5974, 0.9045, 0.5285], ["O", 0.3663, 0.5014, 0.8159], ["O", 0.9267, 0.5914, 0.9573], ["O", 0.4587, 0.7464, 0.9541], ["Nb", 0.9317, 0.9108, 0.4928], ["O", 0.0039, 0.9727, 0.6431], ["O", 0.6178, 0.6432, 0.5732], ["O", 0.7825, 0.3418, 0.4419], ["O", 0.7264, 0.4701, 0.5197], ["O", 0.1295, 0.0207, 0.7506], ["O", 0.2926, 0.8526, 0.4976], ["O", 0.0953, 0.9385, 0.9195], ["O", 0.5828, 0.6145, 0.8788], ["O", 0.8011, 0.333, 0.7272], ["Nb", 0.547, 0.7945, 0.5907], ["O", 0.6287, 0.1383, 0.561], ["Nb", 0.7208, 0.4745, 0.465], ["O", 0.7075, 0.6258, 0.444], ["Nb", 0.9219, 0.4596, 0.9284], ["O", 0.8068, 0.3913, 0.9713], ["O", 0.5073, 0.2305, 0.6297], ["O", 0.1206, 0.4563, 0.6596], ["Nb", 0.7663, 0.3179, 0.8523], ["O", 0.3139, 0.4473, 0.9626], ["O", 0.1556, 0.1475, 0.9789], ["O", 0.2236, 0.2079, 0.6195], ["O", 0.6131, 0.0321, 0.7047], ["O", 0.5305, 0.2992, 0.9537], ["La", 0.0146, 0.6199, 0.5069], ["Nb", 0.4389, 0.9363, 0.5077], ["O", 0.7967, 0.509, 0.6264], ["Nb", 0.0855, 0.2379, 0.8373], ["O", 0.1251, 0.1993, 0.7024], ["Nb", 0.3636, 0.6758, 0.6701], ["O", 0.3725, 0.9985, 0.6694], ["O", 0.7687, 0.382, 0.8026], ["O", 0.1299, 0.7772, 0.7734], ["O", 0.9042, 0.5123, 0.7011], ["Nb", 0.0701, 0.9243, 0.7879], ["O", 0.6277, 0.477, 0.6869], ["Nb", 0.7756, 0.4327, 0.6738], ["O", 0.6697, 0.3745, 0.5848], ["O", 0.9542, 0.5336, 0.8816]]}, "structure_after_r2scan": {"lattice_angstrom": [[11.347, 0.0, 0.0], [0.0, 11.347, 0.0], [0.0, 0.0, 34.414]], "sites_fractional": [["Al", 0.0415, 0.0593, 0.4137], ["Ga", 0.2541, 0.2528, 0.4067], ["Al", 0.011, 0.5297, 0.4165], ["Ga", 0.2168, 0.7156, 0.4017], ["Al", 0.5365, 0.0358, 0.415], ["Ga", 0.7306, 0.241, 0.404], ["Al", 0.4699, 0.4364, 0.4189], ["Ga", 0.7434, 0.7288, 0.401], ["As", 0.1171, 0.3853, 0.3732], ["As", 0.3838, 0.1187, 0.3709], ["As", 0.1207, 0.8848, 0.3737], ["As", 0.3846, 0.6132, 0.3769], ["As", 0.6113, 0.3761, 0.3668], ["As", 0.8834, 0.1308, 0.3705], ["As", 0.6243, 0.8791, 0.3728], ["As", 0.8858, 0.6207, 0.3663], ["Al", 0.0027, 0.2571, 0.3297], ["Ga", 0.2544, 0.9998, 0.3303], ["Al", 0.0042, 0.757, 0.3285], ["Ga", 0.2492, 0.4999, 0.3312], ["Al", 0.4959, 0.2451, 0.3279], ["Ga", 0.7556, 0.0015, 0.3304], ["Al", 0.4973, 0.7479, 0.3314], ["Ga", 0.7461, 0.4963, 0.3285], ["As", 0.1246, 0.125, 0.2885], ["As", 0.3754, 0.375, 0.2885], ["As", 0.1246, 0.625, 0.2885], ["As", 0.3754, 0.875, 0.2885], ["As", 0.6246, 0.125, 0.2885], ["As", 0.8754, 0.375, 0.2885], ["As", 0.6246, 0.625, 0.2885], ["As", 0.8754, 0.875, 0.2885], ["Al", 0.0, 0.0, 0.2473], ["Ga", 0.25, 0.25, 0.2473], ["Al", 0.0, 0.5, 0.2473], ["Ga", 0.25, 0.75, 0.2473], ["Al", 0.5, 0.0, 0.2473], ["Ga", 0.75, 0.25, 0.2473], ["Al", 0.5, 0.5, 0.2473], ["Ga", 0.75, 0.75, 0.2473], ["As", 0.1246, 0.375, 0.2061], ["As", 0.3754, 0.125, 0.2061], ["As", 0.1246, 0.875, 0.2061], ["As", 0.3754, 0.625, 0.2061], ["As", 0.6246, 0.375, 0.2061], ["As", 0.8754, 0.125, 0.2061], ["As", 0.6246, 0.875, 0.2061], ["As", 0.8754, 0.625, 0.2061], ["Al", 0.0, 0.25, 0.1649], ["Ga", 0.25, 0.0, 0.1649], ["Al", 0.0, 0.75, 0.1649], ["Ga", 0.25, 0.5, 0.1649], ["Al", 0.5, 0.25, 0.1649], ["Ga", 0.75, 0.0, 0.1649], ["Al", 0.5, 0.75, 0.1649], ["Ga", 0.75, 0.5, 0.1649], ["As", 0.1246, 0.125, 0.1236], ["As", 0.3754, 0.375, 0.1236], ["As", 0.1246, 0.625, 0.1236], ["As", 0.3754, 0.875, 0.1236], ["As", 0.6246, 0.125, 0.1236], ["As", 0.8754, 0.375, 0.1236], ["As", 0.6246, 0.625, 0.1236], ["As", 0.8754, 0.875, 0.1236], ["Al", 0.0017, 0.9988, 0.0807], ["Ga", 0.243, 0.2594, 0.0816], ["Al", 0.9997, 0.4973, 0.0819], ["Ga", 0.2464, 0.7567, 0.0822], ["Al", 0.4958, 0.0016, 0.0815], ["Ga", 0.754, 0.2473, 0.083], ["Al", 0.4998, 0.4968, 0.0836], ["Ga", 0.7496, 0.7501, 0.0835], ["As", 0.1078, 0.3662, 0.0379], ["As", 0.3752, 0.1375, 0.0412], ["As", 0.1175, 0.8699, 0.0385], ["As", 0.3741, 0.6224, 0.0446], ["As", 0.6197, 0.3633, 0.0437], ["As", 0.8784, 0.1296, 0.0366], ["As", 0.6116, 0.8594, 0.0399], ["As", 0.8715, 0.6262, 0.0432], ["Al", 0.016, 0.2028, 0.9818], ["Ga", 0.2398, 0.0174, 0.0041], ["Al", 0.0112, 0.7005, 0.9937], ["Ga", 0.2347, 0.5103, 0.0052], ["Al", 0.5213, 0.2303, 0.9975], ["Ga", 0.7287, 0.0028, 0.0066], ["Al", 0.5177, 0.6998, 0.9991], ["Ga", 0.7329, 0.5032, 0.0065], ["O", 0.9108, 0.5879, 0.5566], ["Nb", 0.7176, 0.9986, 0.5734], ["Nb", 0.2506, 0.4901, 0.8562], ["Nb", 0.7251, 0.1923, 0.7249], ["O", 0.4619, 0.7932, 0.6959], ["O", 0.6849, 0.1649, 0.8698], ["O", 0.825, 0.3609, 0.8937], ["O", 0.5565, 0.8563, 0.8773], ["Nb", 0.5921, 0.7145, 0.8422], ["Nb", 0.663, 0.2521, 0.6148], ["O", 0.5432, 0.9376, 0.6166], ["O", 0.8411, 0.0132, 0.5369], ["O", 0.6405, 0.1342, 0.4281], ["O", 0.381, 0.3375, 0.8838], ["O", 0.1576, 0.648, 0.9842], ["La", 0.5639, 0.4296, 0.7899], ["O", 0.1086, 0.8442, 0.8405], ["O", 0.3943, 0.0656, 0.5331], ["O", 0.2043, 0.2468, 0.7997], ["O", 0.9294, 0.5205, 0.4599], ["O", 0.7717, 0.2868, 0.6587], ["O", 0.584, 0.2934, 0.7254], ["O", 0.2248, 0.9216, 0.594], ["O", 0.4193, 0.8144, 0.5576], ["O", 0.4416, 0.9917, 0.7444], ["O", 0.0335, 0.7799, 0.5943], ["Nb", 0.2331, 0.822, 0.5467], ["O", 0.6073, 0.364, 0.8559], ["O", 0.1399, 0.3632, 0.8696], ["La", 0.2511, 0.7712, 0.9396], ["O", 0.1602, 0.5958, 0.8299], ["O", 0.1745, 0.1454, 0.8795], ["La", 0.2376, 0.2742, 0.9329], ["O", 0.0912, 0.5104, 0.7472], ["Nb", 0.1825, 0.2926, 0.6637], ["O", 0.7384, 0.1457, 0.7734], ["La", 0.9508, 0.6978, 0.8411], ["O", 0.3306, 0.9499, 0.9649], ["O", 0.3357, 0.3087, 0.6945], ["O", 0.4616, 0.2336, 0.8104], ["O", 0.9085, 0.1947, 0.8416], ["O", 0.2606, 0.6371, 0.7073], ["O", 0.5688, 0.6258, 0.7963], ["O", 0.0835, 0.8737, 0.5214], ["O", 0.6097, 0.106, 0.9849], ["O", 0.8807, 0.9096, 0.883], ["Nb", 0.7664, 0.5387, 0.5694], ["Nb", 0.096, 0.5845, 0.6987], ["O", 0.0053, 0.3532, 0.7994], ["O", 0.3182, 0.9009, 0.8853], ["O", 0.0289, 0.3324, 0.9488], ["Nb", 0.9267, 0.1265, 0.6517], ["O", 0.7395, 0.8582, 0.5963], ["O", 0.4132, 0.5149, 0.658], ["O", 0.9217, 0.8896, 0.787], ["O", 0.5757, 0.9857, 0.8121], ["La", 0.4897, 0.4984, 0.9302], ["O", 0.7968, 0.1077, 0.6143], ["La", 0.3885, 0.0855, 0.603], ["O", 0.935, 0.1147, 0.9456], ["O", 0.5025, 0.6996, 0.6261], ["O", 0.0609, 0.7358, 0.6747], ["O", 0.0135, 0.2574, 0.6406], ["Nb", 0.4439, 0.9431, 0.8391], ["Nb", 0.4755, 0.4002, 0.6934], ["O", 0.5697, 0.4643, 0.4562], ["O", 0.2623, 0.745, 0.6376], ["Nb", 0.1063, 0.8419, 0.6326], ["La", 0.3133, 0.6539, 0.7788], ["Nb", 0.9291, 0.4481, 0.765], ["La", 0.5144, 0.9397, 0.9378], ["O", 0.8849, 0.7953, 0.4833], ["O", 0.758, 0.9639, 0.9525], ["O", 0.4278, 0.7824, 0.8214], ["La", 0.7356, 0.215, 0.9407], ["O", 0.4642, 0.081, 0.8818], ["O", 0.49, 0.9679, 0.4584], ["O", 0.9693, 0.016, 0.4568], ["O", 0.3016, 0.0014, 0.8179], ["O", 0.4408, 0.4889, 0.7359], ["La", 0.7759, 0.9845, 0.8265], ["O", 0.9628, 0.8174, 0.9627], ["O", 0.1517, 0.1489, 0.4281], ["O", 0.3546, 0.3506, 0.4316], ["O", 0.1169, 0.6342, 0.434], ["O", 0.2006, 0.67, 0.5433], ["O", 0.0769, 0.0556, 0.8236], ["La", 0.2891, 0.138, 0.75], ["Nb", 0.4954, 0.2357, 0.8612], ["Nb", 0.9207, 0.9463, 0.9328], ["O", 0.8722, 0.1195, 0.7017], ["O", 0.61, 0.5869, 0.9827], ["O", 0.8912, 0.5842, 0.7874], ["Nb", 0.1773, 0.9765, 0.868], ["O", 0.3041, 0.5803, 0.8972], ["O", 0.7464, 0.7677, 0.834], ["Nb", 0.497, 0.9651, 0.6973], ["O", 0.6055, 0.9234, 0.5376], ["O", 0.3656, 0.4873, 0.8174], ["O", 0.951, 0.5806, 0.9657], ["O", 0.4532, 0.7402, 0.9544], ["Nb", 0.9417, 0.9321, 0.5002], ["O", 0.0195, 0.9912, 0.6434], ["O", 0.659, 0.6626, 0.5679], ["O", 0.7842, 0.3525, 0.4396], ["O", 0.7396, 0.4782, 0.5182], ["O", 0.1437, 0.0049, 0.7468], ["O", 0.3053, 0.8582, 0.4983], ["O", 0.0997, 0.9366, 0.9145], ["O", 0.589, 0.6027, 0.8792], ["O", 0.8258, 0.3497, 0.7279], ["Nb", 0.5606, 0.7944, 0.5886], ["O", 0.6022, 0.1334, 0.58], ["Nb", 0.7308, 0.4867, 0.4634], ["O", 0.7172, 0.6428, 0.4436], ["Nb", 0.9284, 0.4617, 0.9324], ["O", 0.7855, 0.4149, 0.9623], ["O", 0.5278, 0.2821, 0.6415], ["O", 0.1357, 0.4639, 0.6648], ["Nb", 0.7789, 0.2963, 0.8474], ["O", 0.3147, 0.4368, 0.9644], ["O", 0.1556, 0.1385, 0.9782], ["O", 0.2513, 0.2243, 0.6218], ["O", 0.637, 0.0636, 0.6984], ["O", 0.5343, 0.2923, 0.9499], ["La", 0.0232, 0.6406, 0.5017], ["Nb", 0.4518, 0.9397, 0.5089], ["O", 0.8107, 0.5159, 0.6265], ["Nb", 0.0892, 0.2284, 0.8346], ["O", 0.1406, 0.1925, 0.7009], ["Nb", 0.3776, 0.6781, 0.6666], ["O", 0.3824, 0.0415, 0.671], ["O", 0.7735, 0.388, 0.8021], ["O", 0.1442, 0.7661, 0.7681], ["O", 0.9179, 0.5413, 0.7027], ["Nb", 0.083, 0.9088, 0.7846], ["O", 0.6456, 0.4915, 0.688], ["Nb", 0.7954, 0.4544, 0.6762], ["O", 0.6967, 0.3737, 0.5833], ["O", 0.9577, 0.5533, 0.8886]]}, "definitions": "The barrier for holes is the channel's valence edge less the insulator's, and that for electrons is the insulator's conduction edge less the channel's. By our own rule, the glass's valence edge passes over one filled level for every 20 anions, which in oxides usually puts it 0.2 to 0.7 eV under the highest, and with nitrogen can put it further. Its conduction edge passes over up to as many empty levels that are spread over fewer than ten atoms.", "run_times": ["r²SCAN and HSE06 on the channel's crystal in our DFT code (8 atoms): 41 s on 16 vCPUs (AMD EPYC).", "melt, quench and vibrations of the glass with PET-MAD, 6 runs (96 atoms): 1,632 to 2,655 s each on 4 vCPUs (AMD EPYC).", "r²SCAN relaxation of the glass in our DFT code, 6 runs (96 atoms): 173 to 681 s each on 16 vCPUs (AMD EPYC, Intel Xeon).", "levels of the glass in our DFT code, once with HSE06 and twice with dielectric-dependent PBE0, 6 runs (96 atoms): 316 to 1,322 s each on 16 vCPUs (AMD EPYC, Intel Xeon).", "melt and quench of the insulator on the channel with PET-MAD, 10 runs (228 atoms): 443 to 1,061 s each on 16 vCPUs (AMD EPYC, Intel Xeon).", "r²SCAN relaxation of the stack in our DFT code, 10 runs (228 atoms): 332 to 730 s each on 16 vCPUs (Intel Xeon)."]}